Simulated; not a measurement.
{"formula": "RbPaNb2O8", "space_group": "P-3m1", "property": "effective masses", "method": {"name": "r²SCAN without spin–orbit coupling or phonons, as the bare bands' conductivity masses, averaged over each edge's carriers at 300 K", "program": "The DFT code and BoltzTraP2 26.3.1"}, "notes": ["A carrier's mass is the harmonic mean over directions.", "The distance to the next band is the least at one k-point, among the states within 0.1 eV of the edge.", "A density-of-states mass gives the effective density of states at 300 K, and can lie under the conductivity mass where a band isn't parabolic.", "Values are capped at 50 mₑ. A heavier mass is only rough, and the interpolation's noise can make it far too light.", "In reality an actinide's 5f bands are much changed by spin–orbit coupling and by correlation, which are left out, so the figures for any edge that is made of them are only a rough guide.", "The remaining notes are on the crystal's structure and ground state.", "Few compounds of Pa have been made, so a missing competing phase is likelier than usual.", "Where empty 5f levels set the gap, that in r²SCAN can be far narrower than a hybrid functional's, and we haven't tested it against measurement.", "With spin–orbit coupling a gap in r²SCAN is usually too narrow, so it needn't be nearer the real one than the gap without."], "caution": "Some of these results are doubtful; see the notes after them.", "values": {"electron_mass_mₑ": "over 50", "electron_masses_by_direction_mₑ": {"in the ab plane": "over 50", "along c": "over 50"}, "electron_density_of_states_mass_mₑ": 25, "effective_density_of_conduction_states_at_300_K_per_cm3": 3.1e+21, "conduction_bottom_at": "A", "distance_to_the_next_conduction_band_eV": 0.19, "hole_mass_mₑ": 3.8, "hole_masses_by_direction_mₑ": {"in the ab plane": 6.0, "along c": 2.2}, "hole_density_of_states_mass_mₑ": 9.1, "effective_density_of_valence_states_at_300_K_per_cm3": 6.9e+20, "valence_top_at": "M", "distance_to_the_next_valence_band_eV": 0.04}, "structure": {"cell": {"a": 6.075, "c": 7.694}, "sites": [["Rb", "1a", 0, 0, 0], ["Pa", "1b", 0, 0, 0.5], ["Nb", "2d", "1/3", "2/3", 0.2489], ["O", "2d", "1/3", "2/3", 0.0221], ["O", "6i", 0.1636, 0.8364, 0.3291]], "relaxed_in": "r²SCAN", "starting_structure": "a calculated one from the Alexandria database"}, "ground_state": {"method": "r²SCAN", "program": "dft", "energy_above_hull_meV_per_atom": 101, "magnetic_order": "none"}, "notes_on_the_results": {"notes": ["Electrons, whose edge lies at A: 97 mₑ in the ab plane and 280 along c, with a harmonic mean of 120. Their density-of-states mass, with all bands and valleys, is 24.5 mₑ. At the edge's own wavevector, the next band lies 0.19 eV higher. Among the states within 0.1 eV of the edge, that vertical distance is no smaller.", "With spin–orbit coupling the valence top is at K, so the holes' masses may differ from these."], "on_the_method": {"known_error": "We have no test on bands as narrow as its electrons' and holes', whose masses depend strongly on the functional, and whose real carriers often hop as small polarons."}}, "run_times": {"this_property": ["r²SCAN single point with band energies, 2 runs (12 atoms, 36 k-points): 11 s (bands at 1 k-point) and 17 s (bands at 38 k-points) on 4 vCPUs (Intel Xeon).", "r²SCAN single point with band energies, 4 runs (12 atoms, 36 k-points): from 9 s (bands at 118 k-points) to 14 s (bands at 320 k-points) on 16 vCPUs (Intel Xeon), summing to 49 s.", "BoltzTraP2, band interpolation and Boltzmann transport (12 atoms, 11 bands, 349 irreducible k-points): 8 s on 4 vCPUs (AMD EPYC).", "Together these used 15 vCPU-minutes."]}}